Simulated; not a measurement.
{"formula": "In8As7P", "space_group": "F-43m", "property": "lattice thermal conductivity", "of": {"temperature_K": 300}, "method": {"name": "the phonons' Boltzmann equation with three-phonon, four-phonon and isotope scattering, and wave-like tunnelling between branches, on forces from r²SCAN+rVV10", "program": "The DFT code, phono3py 4.13 and FourPhonon 1.3, with our own scripts for the force constants", "known_error": "In our test of r²SCAN near 300 K on 44 crystals that are bonded in three dimensions, it lay typically 13% above single crystals' measured values and 50% above polycrystals', and one in ten was off by a factor of 2."}, "notes": ["The conductivity is the ordered model's. Scattering by disorder is left out, so the disordered alloy's may be several times lower, above all where it mixes unlike masses.", "The conductivity is a mean over directions, for the perfect lattice as it is at 0 K, whether or not that survives to this temperature.", "The force constants were fitted to the forces in 54 randomly displaced supercells, without the long-range forces of Born charges, for which the crystal's gap in r²SCAN+rVV10 is too narrow.", "The strongest bonds set the cubic forces' share, which says little of a loosely held atom.", "The carriers' medians are weighted by the heat that each mode carries, and that of the free path needn't be the product of the other two. These medians follow whichever modes still carry the heat, so more scattering can raise them.", "Branches are counted from the lowest at each wavevector.", "The phonons' mesh has 343 wavevectors, and a listed mode's share of the heat is that of all its equivalent wavevectors together. The modes nearest Γ also stand for the longer waves that the mesh misses, so their shares, and those of the lowest frequencies, depend on the mesh. The four-phonon rates are sampled at random, so the lifetime and share of a mode that is scattered mostly that way can be far off.", "Tunnelling between branches is in the conductivity, and is left out of the shares of the heat and of the medians. Tunnelling isn't calculated again for any figure in grains, with one isotope or without four-phonon scattering.", "The grains' walls are taken to scatter every phonon.", "This cell is nearly made up of copies of a smaller one, whose branches it folds together, so tunnelling's share isn't settled. In our test, on structures that a learned potential relaxed and with its forces, practically pure MgO, Si and AlN in cells of 16 to 64 atoms got 11 to 25% less conductivity than in their own cells, and up to 22% of it counted as tunnelling, against under 1%.", "Wavevectors q are in the reciprocal axes of the conventional cell."], "caution": "The crystal's structure or ground state is in some doubt; see the notes after the results.", "values": {"conductivity_W_per_m_K": 26, "isotopically_pure_conductivity_W_per_m_K": 26, "conductivity_in_100_nm_grains_W_per_m_K": 6.4, "lattice_thermal_diffusivity_mm2_per_s": 18, "isochoric_heat_capacity_MJ_per_m3_K": 1.41, "heat_carriers": {"median_free_path_nm": 560, "median_speed_km_per_s": 2.3, "median_lifetime_ps": 290, "percent_of_heat_capacity_that_carries_half_the_heat": 0.65}, "frequency_below_which_heat_is_carried_cm-1": {"50%": 31, "90%": 60}, "percent_of_heat_by_frequency_cm-1": {"0 to 30": 27, "30 to 40": 42, "40 to 50": 13, "50 to 60": 7, "60 to 70": 3, "70 to 80": 1, "80 to 90": 1, "over 90": 5}, "percent_of_heat_by_branch": {"1": 23, "2": 23, "3": 31, "4": 3, "5": 3, "6": 1, "7 to 48": 17}, "modes_that_carry_the_most_heat": [{"branch": 3, "at": "q = (1/7, 1/7, 1/7)", "equivalent_wavevectors": 8, "frequency_cm-1": 31, "speed_km_per_s": 4.5, "lifetime_ps": 530, "percent_of_heat": 16.5}, {"branch": 3, "at": "q = (2/7, 0, 0)", "equivalent_wavevectors": 6, "frequency_cm-1": 31, "speed_km_per_s": 3.9, "lifetime_ps": 690, "percent_of_heat": 11.6}, {"branch": 1, "at": "q = (3/7, 1/7, 1/7)", "equivalent_wavevectors": 24, "frequency_cm-1": 28, "speed_km_per_s": 2.2, "lifetime_ps": 310, "percent_of_heat": 5.2}, {"branch": 9, "at": "q = (3/7, 1/7, 1/7)", "equivalent_wavevectors": 24, "frequency_cm-1": 54, "speed_km_per_s": 3.8, "lifetime_ps": 85, "percent_of_heat": 4.1}, {"branch": 2, "at": "q = (2/7, 2/7, 0)", "equivalent_wavevectors": 12, "frequency_cm-1": 28, "speed_km_per_s": 2.4, "lifetime_ps": 370, "percent_of_heat": 3.9}, {"branch": 2, "at": "q = (3/7, 1/7, 1/7)", "equivalent_wavevectors": 24, "frequency_cm-1": 29, "speed_km_per_s": 1.9, "lifetime_ps": 320, "percent_of_heat": 3.7}, {"branch": 2, "at": "q = (3/7, 3/7, 1/7)", "equivalent_wavevectors": 24, "frequency_cm-1": 38, "speed_km_per_s": 2.3, "lifetime_ps": 210, "percent_of_heat": 3.3}, {"branch": 1, "at": "q = (4/7, 2/7, 0)", "equivalent_wavevectors": 24, "frequency_cm-1": 34, "speed_km_per_s": 1.9, "lifetime_ps": 280, "percent_of_heat": 3.0}], "heat_capacity_weighted_anharmonic_linewidth_percent_of_frequency": 0.93, "cubic_forces_at_classical_thermal_displacements_percent_of_harmonic": 18, "four_phonon_percent_of_heat_carrying_phonons_scattering": 28, "tunnelling_percent_of_conductivity": null}, "structure": {"cell": {"a": 12.114}, "sites": [["In", "16e", 0.1251, 0.1251, 0.1251], ["In", "16e", 0.6228, 0.6228, 0.6228], ["As", "4a", 0, 0, 0], ["As", "24g", 0.5004, 0.25, 0.25], ["P", "4b", 0.5, 0.5, 0.5]], "relaxed_in": "r²SCAN+rVV10", "starting_structure": "an ordered model of a disordered alloy, made by putting other elements into a structure from the Materials Project or the Crystallography Open Database and relaxing it with the learned potential PET-OMat"}, "ground_state": {"method": "r²SCAN+rVV10", "program": "dft", "energy_above_hull_meV_per_atom": 2, "magnetic_order": "none"}, "notes_on_the_results": {"notes": ["The conductivity would be 44% higher without four-phonon scattering, and unchanged in the relaxation-time approximation.", "Our own correction for the longest sound waves, which phono3py's mesh samples poorly, gives 18% of the conductivity.", "A separate calculation of its harmonic spectrum, by frozen waves, found no imaginary mode at its own wavevectors.", "The remaining notes are on the crystal's structure and ground state.", "In r²SCAN+rVV10, a gap as narrow as this crystal's is often half the real one, or less."]}, "run_times": {"this_property": ["Drawing of randomly displaced supercells: 1 s on 4 vCPUs (Intel Xeon).", "r²SCAN+rVV10 single point, 58 runs: from 19 s (48 atoms, 12 k-points) to 86 s (80 atoms, 12 k-points) on 16 vCPUs (AMD EPYC), summing to 48 min.", "phono3py and FourPhonon, phonon Boltzmann transport with three-phonon scattering and randomly sampled four-phonon processes, after a fit of force constants to given forces (16 atoms, 343 three-phonon q-points): 2.2 min on 16 vCPUs (Intel Xeon).", "Together these used 13 vCPU-hours."]}}